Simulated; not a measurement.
{"series": "The residual resistivity of metals with Mg on sites of the host, about 6 for each 100 of all the crystal's sites", "what_changes": "the host", "about": "These values are gathered from the members' own records, and the series may have further members that aren't given here. A pair of members is compared in the methods that have both. The methods disagree on it if two put it in opposite orders, each by more than any stated margin, and it's otherwise too close to tell if one is within that margin. Signs are counted likewise. A percentage is null where the mean size is within the margin. Agreement between methods doesn't show that they're right.", "quantities": [{"quantity": "the residual resistivity, in µΩ·cm", "methods_and_checks": ["The Kubo–Greenwood formula on plane-wave DFT in VASP, with our own extrapolation from an added scattering rate η to none, in three random supercells of about 200 sites, with their atoms at rest after relaxations by a learned potential and then PBEsol. The cells' scatter leaves a value unsure by several per cent or more, in all the methods alike, so close members' order is unsure. We didn't calculate whether a crystal would hold so much disorder. We compared about 680 of our results with about 3 defects for each 100 sites, in PBEsol, with the dilute limit by another method and program, which they needn't match exactly. In hosts with ample carriers, about 530 defects with no spin gave a median of 0.99 times that limit, with four fifths between 0.78 and 1.22 times, and all between 0.3 and 2.5. Another 70 weak scatterers, whose limit is under 5 µΩ·cm, gave 0.8 to 2.3 times, and 34 that were run with spin 0.2 to 1.9. In semimetals and other hosts with few carriers, 46 gave 0.1 to 3.3 times. That leaves out the cases that we call unresolved and ten whose guests lay in another place, and no larger amount was compared. The functionals share these errors, so their spread is no bound on them. This method narrowly passed its lab check on crystals. r²SCAN (or PBEsol, for three with moments) was off by a factor of 1.32 on average, where our limit for passing is 1.35, against the measured residual resistivities of 21 crystals with 2 to 26% of vacancies or solutes. It gave 0.6 to 1.3 times the measured value, but 3.5 times for one nitride whose perfect crystal is unstable. It put in the right order all ten pairs that differ only in amount, and whose measured values differ by over 20%. None had interstitials or exchanged atoms, and none was of NiAl, TiN, Ru, Mo, Rh or Ir."], "members": [{"member": "Cu (fcc), with 5.8 for each 100 of all its sites", "r²SCAN": 3.4, "PBEsol": 3.4, "LDA": 3.3}, {"member": "Al (fcc), with 5.8 for each 100 of all its sites", "r²SCAN": 2.4, "PBEsol": 2.4, "LDA": 2.4}, {"member": "Ir (fcc), with 5.8 for each 100 of all its sites", "note": "Spin–orbit coupling, which these values lack, raised the resistivity of a lone defect of their sort by 16% in our other runs.", "r²SCAN": 24.9, "PBEsol": 24.0, "LDA": 24.1}, {"member": "Mo (bcc), with 6.0 for each 100 of all its sites", "r²SCAN": 33.5, "PBEsol": 32.7, "LDA": 32.0}, {"member": "Rh (fcc), with 5.8 for each 100 of all its sites", "r²SCAN": 19.1, "PBEsol": 19.2, "LDA": 19.1}, {"member": "Ru (hcp), with 6.2 for each 100 of all its sites", "r²SCAN": 37.5, "PBEsol": 37.3, "LDA": 37.2}, {"member": "Ta (bcc), with 6.0 for each 100 of all its sites", "r²SCAN": 31.1, "PBEsol": 29.8, "LDA": 29.5}, {"member": "W (bcc), with 6.0 for each 100 of all its sites", "note": "Spin–orbit coupling, which these values lack, raised the resistivity of a lone defect of their sort by 50% in our other runs.", "r²SCAN": 46.5, "PBEsol": 42.7, "LDA": 41.9}], "agreement": {"margin": 2.0, "all methods": {"on_each_member's_sign": {"agree": 8, "disagree": 0}, "on_each_pair's_order": {"agree": 27, "disagree": 0, "too_close_to_tell": 1}}, "PBEsol against r²SCAN": {"on_each_member's_sign": {"agree": 8, "disagree": 0}, "on_each_pair's_order": {"agree": 27, "disagree": 0, "too_close_to_tell": 1}, "mean_difference": -0.862, "mean_absolute_difference_as_percent_of_the_mean_size": 3.6, "mean_absolute_difference_in_changes_between_members_as_percent_of_their_mean_size": 7.0}, "LDA against r²SCAN": {"on_each_member's_sign": {"agree": 8, "disagree": 0}, "on_each_pair's_order": {"agree": 27, "disagree": 0, "too_close_to_tell": 1}, "mean_difference": -1.11, "mean_absolute_difference_as_percent_of_the_mean_size": 4.5, "mean_absolute_difference_in_changes_between_members_as_percent_of_their_mean_size": 8.5}}}]}